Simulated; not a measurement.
{"formula": "Co2Ni", "space_group": "P-3m1", "property": "magnetic moments under pressure", "method": {"name": "r²SCAN, from cells of slightly less and more volume with the shape and atoms relaxed, at 0 K", "program": "dft", "known_error": "In our tests of r²SCAN on three strongly magnetic metals, the net moment's fall with pressure was within 12% of the measured one in two of them, but three times too small in YFe₂, and in 29 crystals whose d ln m/d ln V was 1 or more, another meta-GGA found no magnetic order in half, and typically differed by a factor of two in the rest."}, "notes": ["The remaining notes are on the crystal's structure and ground state.", "r²SCAN puts the magnetic metals Cr, Fe and Co too low in energy beside many of their compounds, so one that has been made can seem unstable, most of all where that element is among its competing phases.", "r²SCAN can give a metal moments that are too large, or that the real one lacks, and can choose the wrong order."], "structure": {"cell": {"a": 2.462, "c": 6.068}, "sites": [["Co", "2d", "1/3", "2/3", 0.3356], ["Ni", "1a", 0, 0, 0]], "relaxed_in": "r²SCAN", "starting_structure": "a calculated one from the Alexandria database"}, "values": {"log_moment_slope_with_log_volume": 0.47, "hydrostatic_bulk_modulus_GPa": 225}, "ground_state": {"method": "r²SCAN", "program": "dft", "energy_above_hull_meV_per_atom": 39, "magnetic_order": "ferromagnetic"}, "notes_on_the_results": {"notes": ["With 2% less and more volume (steps of 0.02 in ln V), and the shape and atoms relaxed, in the same magnetic order, the pressure changes by +4.72 and −4.30 GPa, which is a bulk modulus of 225 GPa. Each 1% of volume changes a by 0.32% and c by 0.36%.", "The integral of the spin density's size, which is 1.68 μB per atom, changes by −0.97% when squeezed and by +0.93% when stretched, so d ln m/d ln V is 0.47. The net moment changes by −0.032 and +0.030 μB per formula unit.", "The remaining notes are on the crystal's structure and ground state.", "Another structure of this formula, one from Alexandria in space group Cmcm, lies 24 meV per atom below the crystal."]}, "run_times": {"this_property": ["r²SCAN relaxation in a fixed cell, 5 runs (3 atoms, 6,561 k-points, spin-polarised): from 13 s (1 step) to 17 s (3 steps) on 16 vCPUs (AMD EPYC), summing to 69 s."]}}